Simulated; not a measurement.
{"material": "amorphous B₄₃Al₃₂Si₂₅ oxide", "nominal_atomic_percent": {"Al": 12.19, "B": 16.38, "O": 61.9, "Si": 9.52}, "how_its_cells_were_made": "The learned potential PET-MAD-S 1.6 cooled 6 melts of about 98 atoms (starting temperature 3800 to 4300 K) at 100 to 120 K/ps, with its pressure corrected to DFT's, to 45% of their starting temperature, and then to 300 K in a few ps. VASP, in r²SCAN+rVV10 without spin, then relaxed each glass's atoms and volume at 0 K. Springs kept the hot anions from pairing. So fast a quench leaves more disorder than a real glass has, and the composition may really crystallise or unmix.", "caution": "Some of these results are doubtful; see the notes after them.", "cell": "Number 5 of 6. One cell's values scatter about the glass's.", "atoms_in_the_cell": {"Al": 12, "B": 16, "O": 62, "Si": 10}, "structure": {"method": "A learned potential's quench, last relaxed in r²SCAN+rVV10 by our DFT code.", "cubic_cell_side_angstrom": 11.229, "positions_angstrom": {"Al": [[2.44, 4.97, 5.82], [4.21, 3.19, 9.83], [10.88, 9.17, 8.35], [8.83, 7.01, 7.23], [1.59, 6.76, 8.41], [8.9, 1.35, 5.18], [2.24, 7.6, 1.8], [11.05, 9.31, 2.16], [10.45, 1.27, 7.95], [2.94, 10.41, 2.8], [7.15, 7.3, 3.11], [8.35, 3.69, 7.02]], "B": [[6.17, 2.29, 4.56], [9.19, 7.38, 9.9], [5.36, 0.77, 9.68], [10.12, 0.73, 2.82], [5.48, 10.5, 7.58], [4.28, 5.73, 8.91], [2.74, 3.04, 0.55], [7.07, 2.67, 9.49], [4.54, 8.06, 2.88], [6.84, 4.55, 4.57], [3.83, 0.72, 0.41], [0.86, 8.48, 10.74], [10.52, 10.61, 6.05], [1.58, 7.82, 6.33], [8.71, 7.78, 0.98], [0.77, 9.38, 4.51]], "O": [[4.68, 6.84, 8.27], [9.52, 6.06, 10.06], [3.25, 2.19, 8.84], [2.31, 3.76, 6.99], [4.91, 1.88, 4.79], [1.1, 8.71, 0.87], [7.16, 7.13, 7.34], [11.07, 4.45, 2.42], [1.62, 2.87, 1.26], [5.81, 8.39, 2.89], [2.19, 6.61, 6.67], [3.75, 2.13, 0.29], [8.58, 8.09, 10.83], [4.61, 0.16, 10.64], [9.73, 8.37, 1.6], [1.57, 8.31, 5.1], [0.75, 4.99, 11.2], [1.33, 7.28, 10.18], [4.04, 6.9, 3.47], [9.77, 1.66, 3.61], [7.95, 2.67, 10.54], [5.8, 0.19, 8.56], [9.53, 7.95, 8.64], [9.41, 2.22, 6.69], [9.4, 10.95, 5.41], [10.1, 3.59, 9.24], [9.84, 1.13, 9.57], [5.62, 9.18, 7.86], [10.34, 2.85, 0.48], [7.25, 1.61, 4.97], [1.05, 8.33, 7.56], [5.09, 10.92, 6.36], [7.81, 6.96, 1.56], [10.47, 10.68, 7.49], [2.95, 1.22, 6.39], [3.01, 6.5, 0.74], [1.28, 4.92, 4.57], [0.84, 1.72, 7.8], [6.38, 5.87, 4.12], [10.2, 6.19, 4.12], [9.14, 5.25, 7.59], [1.05, 6.81, 2.7], [3.19, 0.1, 1.37], [7.29, 3.1, 8.26], [1.31, 9.86, 3.21], [0.49, 10.35, 5.51], [9.93, 7.79, 6.17], [10.72, 8.82, 3.93], [4.13, 5.07, 5.36], [10.44, 11.04, 2.04], [5.77, 2.14, 9.87], [0.22, 9.37, 9.97], [3.51, 8.78, 2.28], [8.22, 7.95, 4.25], [3.6, 10.95, 4.25], [6.29, 3.52, 3.9], [5.1, 7.54, 5.78], [3.06, 4.14, 11.01], [4.97, 4.64, 9.23], [2.88, 5.82, 9.28], [7.65, 4.46, 5.62], [0.34, 5.61, 8.34]], "Si": [[0.28, 3.83, 1.04], [0.34, 5.6, 3.48], [2.21, 5.7, 10.86], [9.56, 2.5, 10.33], [4.12, 0.63, 5.45], [5.68, 7.67, 7.29], [9.74, 7.68, 4.57], [10.18, 5.14, 8.89], [2.32, 2.24, 7.5], [4.85, 6.31, 4.75]]}}, "density": {"method": "The volume that VASP's r²SCAN+rVV10 gave after the learned potential's quench.", "known_error": "It was 4% from the measured density (root mean square) in 45 oxide glasses and dense films.", "caution": "Some of these results are doubtful; see the notes after them.", "g_per_cm3": 2.08, "notes_on_the_results": {"caution": ["In this cell, 8.2% of the volume lies over 2.2 Å from any atom, where another cell of this glass has 2%. Such holes can put the density, the conductivity and the dielectric constants far under a dense film's."]}}, "thermal_conductivity": {"method": "Calculated by the harmonic theory of Allen and Feldman, in r²SCAN+rVV10 without spin, by our plane-wave PAW DFT code. That relaxed the cell's atoms again at its volume, to 0.003 eV/Å, and found its force constants by perturbation theory, at 500 eV and Γ. They were interpolated to 4×4×4 wavevectors, with the long-ranged forces of the Born charges. A mode's diffusivity sums its couplings to the others by the heat flux, and we gave that sum's delta function a Gaussian's standard deviation of 1.7 meV, which is four spacings of the lower half of the modes. The modes have Bose–Einstein statistics, and the structure is frozen at every temperature. Anharmonicity, the long free paths of sound waves, any electrons' heat and a film's interfaces are left out.", "known_error": "It usually reads low, and it failed its check on films. For about 55 bulk oxide glasses at room temperature, it gave a median 0.8 of the measured value, and 0.65 to 1.1 for eight in ten. About a quarter of those were measured as diffusivities, which we multiplied by our own heat capacities. For 19 oxide and nitride films the median was 0.8 too, but that range was 0.5 to 1.6, and it predicted the changes between one laboratory's films no better than assuming none. In–Zn and In–Ga–Zn oxides read 0.45 to 0.75, and no oxide of Hf or Zr could be checked. Other temperatures are nearly unchecked, and the cold values can be much lower still, as Si₃N₄'s was at 100 K.", "at_300_k_w_per_m_k": 0.719, "along_x_y_and_z_at_300_k_w_per_m_k": [0.698, 0.666, 0.792], "by_temperature_w_per_m_k": {"100 K": 0.35, "150 K": 0.485, "200 K": 0.585, "250 K": 0.661, "300 K": 0.719, "400 K": 0.8, "500 K": 0.852, "600 K": 0.887}}, "dielectric_response": {"method": "Perturbation theory in r²SCAN+rVV10 by our DFT code, on a shifted 2×2×2 mesh, with the ions' part from the harmonic modes at Γ. One soft mode can dominate that part in a cell.", "known_error": "These weren't themselves checked against measurements. In 356 oxide cells both constants were a median 2% above those of a method in VASP, whose static constant erred by about 25% against measured oxides. That one was 1.6 to 1.8 times too high for five of nine films with much La or Zr, and only 0.4 to 0.6 of the four highest measured constants, those of Nb₂O₅, SrTa₂O₆, LaLuO₃ and a bismuth borate.", "electronic_dielectric_constant": 2.15, "static_dielectric_constant": 4.15, "mean_born_charges_e": {"Al": 2.72, "B": 2.12, "O": -1.58, "Si": 3.14}}, "notes_on_the_results": {"caution": ["In this cell, as last relaxed in r²SCAN+rVV10 by our DFT code, boron has only two neighbours within 2 Å at 1 of 16 sites. The learned potential's fast quench often leaves such atoms, which a real glass needn't have. In r²SCAN+rVV10, cells with them typically have a harmonic mode at 1,800 to 2,100 cm⁻¹, which cells without them lack."]}, "run_times": ["r²SCAN+rVV10 relaxation, perturbation theory with a field and Allen–Feldman sums in our DFT code (100 atoms): 385 s on 16 vCPUs (AMD EPYC)."]}